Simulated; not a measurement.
{"series": "On ZnF₂(110), one Zn atom takes one HCOO after another", "what_changes": "their number", "about": "These values are gathered from the members' own records, and the series may have further members that aren't given here. A pair of members is compared in the methods that have both. The methods disagree on it if two put it in opposite orders, each by more than any stated margin, and it's otherwise too close to tell if one is within that margin. Signs are counted likewise. A percentage is null where the mean size is within the margin. Agreement between methods doesn't show that they're right.", "quantities": [{"quantity": "the energy to take up the last ligand from its acid, in eV", "methods_and_checks": ["A model of a step in thermal atomic layer etching. Materials and reagents are varied systematically, so this pair needn't be a known or workable etch. Each value is the energy of its equation's right side less the left, so a large positive one is a very unfavourable step. What isn't in square brackets is a gas. Each gas is the one written molecule, though some would condense or form dimers, as those of Al and Ga do strongly. Plane-wave PAW DFT, with no zero-point terms. Learned potentials proposed the structures, r²SCAN+rVV10 converged them, and any other method is a single point on those. RPBE has no dispersion term, so can put a state that dispersion binds, as it does a large adsorbed molecule, far too high. This sort missed our check against the temperatures at which chlorosilanes and TiCl₄ begin to etch fluoride powders, which tests only an order. Over 17 cases, the energy of an atom's whole removal from one flat face in r²SCAN+rVV10 put 28 of 38 like pairs (74%) in the measured order, where the mark was 75% and chance gives 50%. Those cases rest on seven slabs, and no other ligand or sort of surface was tested. With two or more ligands on the atom, one search alone can miss a far lower form. "], "members": [{"member": "1", "note": "[surface] + HCOOH → [Zn with 1 HCOO] + HF.", "r²SCAN+rVV10": -0.61, "HSE06-D3(BJ)": -0.54, "rev-vdW-DF2": -0.49, "RPBE": -0.02, "ωB97M-V": -0.62}, {"member": "2", "note": "[Zn with 1 HCOO] + HCOOH → [Zn with 2 HCOO] + HF. By a learned potential, the surface with 2 HCOO on its Zn atom and 2 F fewer is metastable by about 0.2 eV.", "r²SCAN+rVV10": -0.17, "HSE06-D3(BJ)": -0.06, "rev-vdW-DF2": -0.04, "RPBE": 0.55, "ωB97M-V": -0.16}], "agreement": {"margin": 0.03, "all methods but RPBE": {"on_each_member's_sign": {"agree": 2, "disagree": 0}, "on_each_pair's_order": {"agree": 1, "disagree": 0}}, "all methods": {"on_each_member's_sign": {"agree": 0, "disagree": 1, "too_close_to_tell": 1}, "on_each_pair's_order": {"agree": 1, "disagree": 0}}, "HSE06-D3(BJ) against r²SCAN+rVV10": {"on_each_member's_sign": {"agree": 2, "disagree": 0}, "on_each_pair's_order": {"agree": 1, "disagree": 0}, "mean_difference": 0.09, "mean_absolute_difference_as_percent_of_the_mean_size": 23.1, "mean_absolute_difference_in_changes_between_members_as_percent_of_their_mean_size": 9.1}, "rev-vdW-DF2 against r²SCAN+rVV10": {"on_each_member's_sign": {"agree": 2, "disagree": 0}, "on_each_pair's_order": {"agree": 1, "disagree": 0}, "mean_difference": 0.125, "mean_absolute_difference_as_percent_of_the_mean_size": 32.1, "mean_absolute_difference_in_changes_between_members_as_percent_of_their_mean_size": 2.3}, "ωB97M-V against r²SCAN+rVV10": {"on_each_member's_sign": {"agree": 2, "disagree": 0}, "on_each_pair's_order": {"agree": 1, "disagree": 0}, "mean_difference": 0.0, "mean_absolute_difference_as_percent_of_the_mean_size": 2.6, "mean_absolute_difference_in_changes_between_members_as_percent_of_their_mean_size": 4.5}, "RPBE against r²SCAN+rVV10": {"on_each_member's_sign": {"agree": 0, "disagree": 1, "too_close_to_tell": 1}, "on_each_pair's_order": {"agree": 1, "disagree": 0}, "mean_difference": 0.655, "mean_absolute_difference_as_percent_of_the_mean_size": 167.9, "mean_absolute_difference_in_changes_between_members_as_percent_of_their_mean_size": 29.5}}}, {"quantity": "the energy for the atom to leave with its ligands, in eV", "methods_and_checks": ["A model of a step in thermal atomic layer etching. Materials and reagents are varied systematically, so this pair needn't be a known or workable etch. Each value is the energy of its equation's right side less the left, so a large positive one is a very unfavourable step. What isn't in square brackets is a gas. Each gas is the one written molecule, though some would condense or form dimers, as those of Al and Ga do strongly. Plane-wave PAW DFT, with no zero-point terms. Learned potentials proposed the structures, r²SCAN+rVV10 converged them, and any other method is a single point on those. RPBE has no dispersion term, so can put a state that dispersion binds, as it does a large adsorbed molecule, far too high. This sort missed our check against the temperatures at which chlorosilanes and TiCl₄ begin to etch fluoride powders, which tests only an order. Over 17 cases, the energy of an atom's whole removal from one flat face in r²SCAN+rVV10 put 28 of 38 like pairs (74%) in the measured order, where the mark was 75% and chance gives 50%. Those cases rest on seven slabs, and no other ligand or sort of surface was tested. With two or more ligands on the atom, one search alone can miss a far lower form. "], "members": [{"member": "1", "note": "[Zn with 1 HCOO] → [vacancy] + ZnF(HCOO). In r²SCAN+rVV10 the vacancy can heal by 0.7 eV.", "r²SCAN+rVV10": 4.47, "HSE06-D3(BJ)": 3.95, "rev-vdW-DF2": 3.5, "RPBE": 1.83, "ωB97M-V": 4.29}, {"member": "2", "note": "[Zn with 2 HCOO] → [vacancy] + Zn(HCOO)₂. By a learned potential, the surface with 2 HCOO on its Zn atom and 2 F fewer is metastable by about 0.2 eV. In r²SCAN+rVV10 the vacancy can heal by 0.7 eV.", "r²SCAN+rVV10": 4.29, "HSE06-D3(BJ)": 3.68, "rev-vdW-DF2": 3.28, "RPBE": 1.12, "ωB97M-V": 4.12}], "agreement": {"margin": 0.03, "all methods but RPBE": {"on_each_member's_sign": {"agree": 2, "disagree": 0}, "on_each_pair's_order": {"agree": 1, "disagree": 0}}, "all methods": {"on_each_member's_sign": {"agree": 2, "disagree": 0}, "on_each_pair's_order": {"agree": 1, "disagree": 0}}, "HSE06-D3(BJ) against r²SCAN+rVV10": {"on_each_member's_sign": {"agree": 2, "disagree": 0}, "on_each_pair's_order": {"agree": 1, "disagree": 0}, "mean_difference": -0.565, "mean_absolute_difference_as_percent_of_the_mean_size": 12.9, "mean_absolute_difference_in_changes_between_members_as_percent_of_their_mean_size": 50.0}, "rev-vdW-DF2 against r²SCAN+rVV10": {"on_each_member's_sign": {"agree": 2, "disagree": 0}, "on_each_pair's_order": {"agree": 1, "disagree": 0}, "mean_difference": -0.99, "mean_absolute_difference_as_percent_of_the_mean_size": 22.6, "mean_absolute_difference_in_changes_between_members_as_percent_of_their_mean_size": 22.2}, "ωB97M-V against r²SCAN+rVV10": {"on_each_member's_sign": {"agree": 2, "disagree": 0}, "on_each_pair's_order": {"agree": 1, "disagree": 0}, "mean_difference": -0.175, "mean_absolute_difference_as_percent_of_the_mean_size": 4.0, "mean_absolute_difference_in_changes_between_members_as_percent_of_their_mean_size": 5.6}, "RPBE against r²SCAN+rVV10": {"on_each_member's_sign": {"agree": 2, "disagree": 0}, "on_each_pair's_order": {"agree": 1, "disagree": 0}, "mean_difference": -2.9, "mean_absolute_difference_as_percent_of_the_mean_size": 66.3, "mean_absolute_difference_in_changes_between_members_as_percent_of_their_mean_size": 294.4}}}, {"quantity": "the energy of the whole removal from this site, in eV", "methods_and_checks": ["A model of a step in thermal atomic layer etching. Materials and reagents are varied systematically, so this pair needn't be a known or workable etch. Each value is the energy of its equation's right side less the left, so a large positive one is a very unfavourable step. What isn't in square brackets is a gas. Each gas is the one written molecule, though some would condense or form dimers, as those of Al and Ga do strongly. Plane-wave PAW DFT, with no zero-point terms. Learned potentials proposed the structures, r²SCAN+rVV10 converged them, and any other method is a single point on those. RPBE has no dispersion term, so can put a state that dispersion binds, as it does a large adsorbed molecule, far too high. This sort missed our check against the temperatures at which chlorosilanes and TiCl₄ begin to etch fluoride powders, which tests only an order. Over 17 cases, the energy of an atom's whole removal from one flat face in r²SCAN+rVV10 put 28 of 38 like pairs (74%) in the measured order, where the mark was 75% and chance gives 50%. Those cases rest on seven slabs, and no other ligand or sort of surface was tested. With two or more ligands on the atom, one search alone can miss a far lower form. "], "members": [{"member": "1", "note": "[surface] + HCOOH → [vacancy] + ZnF(HCOO) + HF. In r²SCAN+rVV10 the vacancy can heal by 0.7 eV.", "r²SCAN+rVV10": 3.85, "HSE06-D3(BJ)": 3.41, "rev-vdW-DF2": 3.0, "RPBE": 1.81, "ωB97M-V": 3.67}, {"member": "2", "note": "[surface] + 2 HCOOH → [vacancy] + Zn(HCOO)₂ + 2 HF. In r²SCAN+rVV10 the vacancy can heal by 0.7 eV.", "r²SCAN+rVV10": 3.51, "HSE06-D3(BJ)": 3.08, "rev-vdW-DF2": 2.75, "RPBE": 1.66, "ωB97M-V": 3.34}], "agreement": {"margin": 0.03, "all methods but RPBE": {"on_each_member's_sign": {"agree": 2, "disagree": 0}, "on_each_pair's_order": {"agree": 1, "disagree": 0}}, "all methods": {"on_each_member's_sign": {"agree": 2, "disagree": 0}, "on_each_pair's_order": {"agree": 1, "disagree": 0}}, "HSE06-D3(BJ) against r²SCAN+rVV10": {"on_each_member's_sign": {"agree": 2, "disagree": 0}, "on_each_pair's_order": {"agree": 1, "disagree": 0}, "mean_difference": -0.435, "mean_absolute_difference_as_percent_of_the_mean_size": 11.8, "mean_absolute_difference_in_changes_between_members_as_percent_of_their_mean_size": 2.9}, "rev-vdW-DF2 against r²SCAN+rVV10": {"on_each_member's_sign": {"agree": 2, "disagree": 0}, "on_each_pair's_order": {"agree": 1, "disagree": 0}, "mean_difference": -0.805, "mean_absolute_difference_as_percent_of_the_mean_size": 21.9, "mean_absolute_difference_in_changes_between_members_as_percent_of_their_mean_size": 26.5}, "ωB97M-V against r²SCAN+rVV10": {"on_each_member's_sign": {"agree": 2, "disagree": 0}, "on_each_pair's_order": {"agree": 1, "disagree": 0}, "mean_difference": -0.175, "mean_absolute_difference_as_percent_of_the_mean_size": 4.8, "mean_absolute_difference_in_changes_between_members_as_percent_of_their_mean_size": 2.9}, "RPBE against r²SCAN+rVV10": {"on_each_member's_sign": {"agree": 2, "disagree": 0}, "on_each_pair's_order": {"agree": 1, "disagree": 0}, "mean_difference": -1.94, "mean_absolute_difference_as_percent_of_the_mean_size": 52.9, "mean_absolute_difference_in_changes_between_members_as_percent_of_their_mean_size": 55.9}}}, {"quantity": "the energy of the whole removal from the bulk crystal, in eV", "methods_and_checks": ["A model of a step in thermal atomic layer etching. Materials and reagents are varied systematically, so this pair needn't be a known or workable etch. Each value is the energy of its equation's right side less the left, so a large positive one is a very unfavourable step. What isn't in square brackets is a gas. Each gas is the one written molecule, though some would condense or form dimers, as those of Al and Ga do strongly. Plane-wave PAW DFT, with no zero-point terms. Learned potentials proposed the structures, r²SCAN+rVV10 converged them, and any other method is a single point on those. RPBE has no dispersion term, so can put a state that dispersion binds, as it does a large adsorbed molecule, far too high. This sort missed our check against the temperatures at which chlorosilanes and TiCl₄ begin to etch fluoride powders, which tests only an order. Over 17 cases, the energy of an atom's whole removal from one flat face in r²SCAN+rVV10 put 28 of 38 like pairs (74%) in the measured order, where the mark was 75% and chance gives 50%. Those cases rest on seven slabs, and no other ligand or sort of surface was tested. With two or more ligands on the atom, one search alone can miss a far lower form. "], "members": [{"member": "1", "note": "[Zn's share of the crystal] + HCOOH → ZnF(HCOO) + HF.", "r²SCAN+rVV10": 2.68, "HSE06-D3(BJ)": 2.4, "rev-vdW-DF2": 2.08, "RPBE": 1.25, "ωB97M-V": 2.54}, {"member": "2", "note": "[Zn's share of the crystal] + 2 HCOOH → Zn(HCOO)₂ + 2 HF.", "r²SCAN+rVV10": 2.33, "HSE06-D3(BJ)": 2.07, "rev-vdW-DF2": 1.83, "RPBE": 1.1, "ωB97M-V": 2.21}], "agreement": {"margin": 0.03, "all methods but RPBE": {"on_each_member's_sign": {"agree": 2, "disagree": 0}, "on_each_pair's_order": {"agree": 1, "disagree": 0}}, "all methods": {"on_each_member's_sign": {"agree": 2, "disagree": 0}, "on_each_pair's_order": {"agree": 1, "disagree": 0}}, "HSE06-D3(BJ) against r²SCAN+rVV10": {"on_each_member's_sign": {"agree": 2, "disagree": 0}, "on_each_pair's_order": {"agree": 1, "disagree": 0}, "mean_difference": -0.27, "mean_absolute_difference_as_percent_of_the_mean_size": 10.8, "mean_absolute_difference_in_changes_between_members_as_percent_of_their_mean_size": 5.7}, "rev-vdW-DF2 against r²SCAN+rVV10": {"on_each_member's_sign": {"agree": 2, "disagree": 0}, "on_each_pair's_order": {"agree": 1, "disagree": 0}, "mean_difference": -0.55, "mean_absolute_difference_as_percent_of_the_mean_size": 22.0, "mean_absolute_difference_in_changes_between_members_as_percent_of_their_mean_size": 28.6}, "ωB97M-V against r²SCAN+rVV10": {"on_each_member's_sign": {"agree": 2, "disagree": 0}, "on_each_pair's_order": {"agree": 1, "disagree": 0}, "mean_difference": -0.13, "mean_absolute_difference_as_percent_of_the_mean_size": 5.2, "mean_absolute_difference_in_changes_between_members_as_percent_of_their_mean_size": 5.7}, "RPBE against r²SCAN+rVV10": {"on_each_member's_sign": {"agree": 2, "disagree": 0}, "on_each_pair's_order": {"agree": 1, "disagree": 0}, "mean_difference": -1.33, "mean_absolute_difference_as_percent_of_the_mean_size": 53.1, "mean_absolute_difference_in_changes_between_members_as_percent_of_their_mean_size": 57.1}}}]}